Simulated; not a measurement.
{"formula": "MgB2C2", "space_group": "Pnnm", "property": "relaxed structure and formation energy", "method": {"name": "r²SCAN", "program": "dft", "known_error": "On alloys and other crystals with few anions or none in our tests, it missed measured formation enthalpies by 0.05 eV per atom and volumes by 1.5% on average. Its competing phases and elements may have used any of our builds. Put on one zero, their energies agreed within 0.13 meV per atom in nine of ten, but about one magnetic run in fifty ended in another state."}, "notes": ["A learned potential took the relaxation's first steps, and DFT finished it. No distortion of lower symmetry was looked for, except any that an order of spins or orbitals brings, so the crystal may be unstable against one.", "The hull is built from a list of measured and predicted phases of these elements, in the same method. Most of those were relaxed by a learned potential and then loosely by DFT, which in a few left the potential's cell as it was.", "The gap in r²SCAN is typically 20 to 30% too narrow, by our tests."], "values": {"formation_energy_eV_per_atom": -0.222, "energy_above_hull_meV_per_atom": 0, "cohesive_energy_eV_per_atom": 6.09, "band_gap_eV": 1.58, "gap_is_direct": false, "least_direct_gap_eV": 2.07, "density_g_per_cm3": 2.53, "volume_Å3_per_atom": 9.2, "magnetic_order": "none", "dimensions_of_bonding": 3, "is_polar": false, "nearest_neighbours_Å": {"B–C": 1.57, "Mg–C": 2.32}, "neighbours": {"Mg": "6 C (4 at 2.32 and 2 at 2.41 Å) and 6 B (2 at 2.42 and 4 at 2.45 Å)", "B": "3 C (1 at 1.57 and 2 at 1.59 Å)", "C": "3 B (1 at 1.57 and 2 at 1.59 Å) and 3 Mg (2 at 2.32 and 1 at 2.41 Å)"}, "shortest_distances_of_other_pairs_Å": {"Mg–Mg": 2.77}, "lowest_mixture_of_other_formulas": [{"formula": "MgB2", "space_group": "P6/mmm", "share_of_atoms": 0.6, "formation_energy_eV_per_atom": -0.182, "structure_is_from": "the Materials Project"}, {"formula": "C", "share_of_atoms": 0.4}], "energy_above_that_mixture_meV_per_atom": -113}, "structure": {"cell": {"a": 4.616, "b": 7.204, "c": 2.766}, "sites": [["Mg", "2a", 0, 0, 0], ["B", "4g", 0.3819, 0.23, 0], ["C", "4g", 0.2869, 0.7205, 0]], "relaxed_in": "r²SCAN", "before_relaxation": {"source": "a calculated one from the Materials Project", "space_group": "Pnnm", "cell": {"a": 4.615, "b": 7.179, "c": 2.765}, "sites": [["Mg", "2a", 0, 0, 0], ["B", "4g", 0.3835, 0.2296, 0], ["C", "4g", 0.2855, 0.7203, 0]]}}, "notes_on_the_results": {"notes": ["Through its 6 C, Mg shares edges with 2 Mg and 6 B, and corners with 8 Mg (Mg–C–Mg 143°) and 6 B. Through its 3 C, B shares edges with 3 Mg, and corners with 3 Mg and 6 B (B–C–B 118 to 121°).", "The formation energy is relative to hcp Mg, α-rhombohedral B and graphite.", "Another structure of this formula, one from the Materials Project in space group Cmce, lies 5 meV per atom below the crystal, which counts as a tie, and its volume is about 3% larger.", "The relaxed crystal is itself among the listed phases, one from the Materials Project, and the Materials Project or the COD lists a sample in its space group.", "No moments survive from a start with parallel spins.", "The band gap is indirect, from Γ to a point near k = (0, 0, 0.26). The least direct gap lies at Γ. Here k is in the reciprocal axes of the conventional cell."]}, "run_times": {"relaxation_and_ground_state": ["r²SCAN single point, 2 runs (10 atoms): 4 s (96 k-points, spin-polarised) and 5 s (400 k-points) on 4 vCPUs (AMD EPYC 9R45).", "r²SCAN relaxation (10 atoms, 96 k-points, 6 steps): 5 s on 4 vCPUs (AMD EPYC 9R45).", "r²SCAN single point with band energies, 2 runs (10 atoms, 96 k-points): 4 s (bands at 12 k-points) and 6 s (bands at 148 k-points) on 4 vCPUs (AMD EPYC).", "Together these used 96 vCPU-seconds."]}}